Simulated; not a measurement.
{"formula": "RbF", "space_group": "Fm-3m", "property": "shifts of the vibrations at Γ with pressure", "method": {"name": "harmonic modes at Γ, from force constants by perturbation theory in r²SCAN, in cells with 2% less and more volume, with the shape and atoms relaxed", "program": "Our DFT code, with our own scripts for the modes and their slopes", "known_error": "In our tests on 14 insulators without moments, half of 62 measured slopes, all under 10 cm⁻¹ per GPa, were met within 0.4, and nine in ten within 1.1."}, "notes": ["A Grüneisen parameter is −d ln ν/d ln V, and a slope is that times the frequency over the bulk modulus, both at zero pressure and 0 K.", "In our tests, two codes' Grüneisen parameters differed by up to 0.15 for lines above 170 cm⁻¹, and mostly by up to 0.4 for those from 90 to 150, and none under 90 was compared. For a line near 90 cm⁻¹ that pressure softens fast, they were −5.9 and −4.4.", "Polar modes are taken at their transverse frequencies.", "The remaining notes are on the crystal's structure and ground state.", "The gap of a halide in r²SCAN is typically 25 to 35% too narrow, by our tests."], "structure": {"cell": {"a": 5.635}, "sites": [["Rb", "4a", 0, 0, 0], ["F", "4b", 0.5, 0.5, 0.5]], "relaxed_in": "r²SCAN", "starting_structure": "a measured one from the Crystallography Open Database"}, "values": {"highest_mode_slope_cm-1_per_GPa": 13.5, "highest_mode_gruneisen_parameter": 2.6, "least_gruneisen_parameter_of_modes_from_50_cm-1": 2.6, "modes": [{"frequency_cm-1": 158, "symmetry": "T1u", "allowed_in": "infrared", "gruneisen_parameter": 2.6, "slope_cm-1_per_GPa": 13.5, "kinetic_energy_and_motion": "F 82%, Rb 18%"}], "bulk_modulus_GPa": 30}, "measured": ["The measured highest infrared-active phonon that isn't an LO mode is 156 cm⁻¹, by far-infrared transmission, on a film (Fuller, thesis, 1965).", "A measured frequency includes anharmonicity, which a harmonic one leaves out, and a mode that the measurement doesn't see can lie higher.", "Measured: bulk modulus 28 GPa (adiabatic).", "Measured: bulk modulus 26.2 GPa (rocksalt, 293 K).", "Measured: bulk modulus 26.3 GPa (rocksalt, 298 K, isothermal, from compiled compressibilities)."], "ground_state": {"method": "r²SCAN", "program": "our DFT code", "energy_above_hull_meV_per_atom": 0, "magnetic_order": "none"}, "repeats": [{"of": "the vibrations' shifts with pressure", "report": ["The three cells' force constants were calculated again, by displacements in VASP with r²SCAN, which gives a Grüneisen parameter of 2.49 at 158 cm⁻¹. The strained cells and the bulk modulus are the first calculation's, and weren't repeated."]}], "notes_on_the_results": {"notes": ["A separate calculation of its harmonic spectrum, by frozen waves, found no imaginary mode at its own wavevectors."]}, "run_times": {"this_property": ["Our DFT code, r²SCAN relaxation in a fixed cell, 3 runs (2 atoms, 1,024 k-points, 1 step): 3 to 4 s each on 4 vCPUs (AMD EPYC), summing to 11 s.", "Our DFT code, r²SCAN DFPT Γ-point phonons with their ground state, 3 runs (2 atoms, 6×6×6 k-mesh): 7 s each on 4 vCPUs (Intel Xeon), summing to 21 s.", "Together these used 2.1 vCPU-minutes."]}}